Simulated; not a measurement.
{"property": "segregation of a dopant, solute or vacancy to a planar fault", "host": "Ir", "host_structure": "fcc", "fault": "coherent twin boundary on (1 1 1)", "guest": "Li on a site of Ir", "series": ["Guests on sites of Ir at the coherent twin boundary on (1 1 1) in fcc Ir"], "definition": "A segregation energy is that of the cell with the guest at a site, less that with it at the reference, 8.9 Å from the fault's middle. A negative one means that the fault binds the guest.", "method": "r²SCAN, with plane waves and PAW, in a fixed periodic cell of 192 sites, in which the faults lie 18 Å apart and the guest 9.4 Å from its images. The learned potential PET-MAD, which knows no charge, relaxed 15 starts, with the guest or its neighbours pushed off each site. r²SCAN relaxed every atom, from each ideal site, keeping each start's symmetry. The plane waves faded out smoothly about a cutoff of 570 eV, with Gaussian smearing of 0.2 eV, and energies are taken to zero width. It was relaxed on 4×4×1 k-points, and its energy is on 7×7×2. The DFT code's search for lower electronic states ran on each final structure, on the coarser mesh, and included magnetic ones. PBEsol and RPBE repeated the main sites as single points on r²SCAN's structures, at 330 and 330 eV. The structures were scaled by 0.996 for PBEsol and 1.011 for RPBE, which brings the pure host to that functional's own volume. There is no spin–orbit coupling, and no vibration or temperature. Neighbours are listed out to 3.32 Å, or to 1.22 times the nearest one's distance if that is more.", "known_errors": "No segregation energy has been checked directly. The changes that they imply in an intrinsic fault's energy missed their check against four measured alloys of Cu and Ag, with 5 to 10% of solute: all fell, as measured, but the median error was 75% (8 mJ/m²), and the three of Cu fell too far. Wider or longer cells, or denser k-meshes, moved the energies of ten substitutional solutes in nonmagnetic elemental metals by 0.005 eV (5%) on average, and at most by 0.02. Larger cells weren't tried in compounds. A search with three times the starts and no symmetry changed one of 13 cases drawn at random, none of them an interstitial, by over 0.01 eV. That was Ni in TiN, by 0.06, which can leave its site in several directions. A metal's expansion is an estimate, corrected by the finer mesh's stress and a guessed stiffness, and can differ by 0.05 Å from its relaxed structure's.", "segregation_energy_on_the_site_nearest_the_fault's_middle_eV": {"r2SCAN": -0.222, "PBEsol": -0.233, "RPBE": -0.209}, "agreement": "The methods agree on the sign. They span 0.024, or 11% of their mean size.", "sites": [{"height_ang": 0.0, "segregation_energy_eV": {"r2SCAN": -0.222, "PBEsol": -0.233, "RPBE": -0.209}, "r2SCAN": {"without_the_guest": {"stacking": "hexagonal", "neighbours_ang": "6 Ir at 2.719, 6 Ir at 2.727", "bader_charge_e": -0.02}, "neighbours_ang": "6 Ir at 2.702, 6 Ir at 2.708", "move_off_the_site_ang": 0.0, "bader_charge_e": 0.85, "segregation_on_the_coarser_mesh_eV": -0.22}}, {"height_ang": -2.23, "segregation_energy_eV": {"r2SCAN": -0.14, "PBEsol": -0.118, "RPBE": -0.112}, "r2SCAN": {"without_the_guest": {"stacking": "cubic", "neighbours_ang": "3 Ir at 2.710, 6 Ir at 2.719, 3 Ir at 2.727", "bader_charge_e": 0.01}, "neighbours_ang": "6 Ir at 2.690, 3 Ir at 2.701, 3 Ir at 2.712", "move_off_the_site_ang": 0.02, "bader_charge_e": 0.85, "segregation_on_the_coarser_mesh_eV": -0.147}}, {"height_ang": -4.44, "segregation_energy_eV": {"r2SCAN": 0.029}, "r2SCAN": {"without_the_guest": {"stacking": "cubic", "neighbours_ang": "3 Ir at 2.710, 9 Ir at 2.720", "bader_charge_e": 0.0}, "neighbours_ang": "6 Ir at 2.695, 6 Ir at 2.701", "move_off_the_site_ang": 0.01, "bader_charge_e": 0.85, "segregation_on_the_coarser_mesh_eV": 0.025}}, {"height_ang": -6.66, "segregation_energy_eV": {"r2SCAN": 0.023}, "r2SCAN": {"without_the_guest": {"stacking": "cubic", "neighbours_ang": "12 Ir at 2.720", "bader_charge_e": 0.0}, "neighbours_ang": "6 Ir at 2.696, 6 Ir at 2.710", "move_off_the_site_ang": 0.0, "bader_charge_e": 0.85, "segregation_on_the_coarser_mesh_eV": 0.027}}, {"height_ang": -8.88, "role": "the reference", "stands_at_eV": 0.0, "r2SCAN": {"without_the_guest": {"stacking": "cubic", "neighbours_ang": "12 Ir at 2.719", "bader_charge_e": 0.0}, "neighbours_ang": "6 Ir at 2.696, 6 Ir at 2.708", "move_off_the_site_ang": 0.0, "bader_charge_e": 0.85}}], "change_in_the_fault's_energy_for_each_percent_of_those_sites_mJ_per_m2": {"about": "It's an estimate for dilute guests spread at random, with no segregation. One part sums the energies on the 5 atomic planes of Ir nearest the fault, and is uncertain by about 2.9, from the reference alone. The other is from the fault's own stress, as each per cent changes the lattice by −0.062%, taken as alike along all axes.", "r2SCAN": -10.5, "its_parts": {"from_the_sites": -11.1, "from_the_lattice": 0.6}}, "relaxation_volume_at_the_reference_from_the_cell's_pressure_r2SCAN_ang3": -2.7, "clean_fault_r2SCAN": {"energy_mJ_per_m2": 203, "expansion_along_the_normal_ang": 0.0, "volume_for_each_site_ang3": 14.22}, "perfect_crystal_r2SCAN": {"space_group": "Fm-3m (225)", "unstrained_cell_to_which_the_indices_refer": {"a_ang": 3.845, "b_ang": 3.845, "c_ang": 3.845, "alpha": 90.0, "beta": 90.0, "gamma": 90.0}, "bulk_modulus_at_fixed_shape_and_sites_GPa": 377}, "structures_r2SCAN": {"about": "The atoms are those nearest the guest, in Å from it, with z along the fault's normal.", "cell_ang": [[8.157, -4.709, 0.0], [0.0, 9.419, 0.0], [0.0, 0.0, 35.528]], "at_a_height_of_0.0_ang": ["Li 0.000 0.000 0.000", "Ir -1.351 0.780 -2.206", "Ir -1.351 0.780 2.206", "Ir 0.000 -1.560 -2.206", "Ir 0.000 -1.560 2.206", "Ir 1.351 0.780 -2.206", "Ir 1.351 0.780 2.206", "Ir 1.350 2.348 0.000", "Ir 2.708 -0.005 0.000", "Ir -1.359 -2.343 0.000", "Ir 1.359 -2.343 0.000", "Ir -2.708 -0.005 0.000", "Ir -1.350 2.348 0.000", "Ir -2.702 -1.560 -2.212", "Ir -2.702 -1.560 2.212", "Ir 2.702 -1.560 -2.212", "Ir 2.702 -1.560 2.212", "Ir 0.000 3.120 -2.212", "Ir 0.000 3.120 2.212", "Ir -1.357 -0.784 -4.428", "Ir -1.357 -0.784 4.428", "Ir 0.000 1.567 -4.428", "Ir 0.000 1.567 4.428", "Ir 1.357 -0.784 -4.428", "Ir 1.357 -0.784 4.428", "Ir -4.075 -2.353 0.000", "Ir 4.074 0.788 -2.220", "Ir 4.074 0.788 2.220", "Ir -2.719 3.134 -2.220", "Ir 0.000 4.706 0.000"], "at_the_reference": ["Li 0.000 0.000 0.000", "Ir 1.348 2.335 0.000", "Ir 2.696 0.000 0.000", "Ir -1.348 -2.335 0.000", "Ir 1.348 -2.335 0.000", "Ir -2.696 0.000 0.000", "Ir -1.348 2.335 0.000", "Ir 1.354 0.781 -2.211", "Ir -1.354 -0.781 2.211", "Ir 1.354 -0.781 2.211", "Ir 0.000 -1.563 -2.211", "Ir 0.000 1.563 2.211", "Ir -1.354 0.781 -2.211", "Ir 2.705 1.562 2.203", "Ir -2.705 -1.562 -2.203", "Ir 0.000 -3.123 2.203", "Ir 2.705 -1.562 -2.203", "Ir -2.705 1.562 2.203", "Ir 0.000 3.123 -2.203", "Ir 1.357 0.783 4.437", "Ir -4.077 -0.789 2.214", "Ir 2.721 3.136 -2.214", "Ir -2.721 -3.136 2.214", "Ir 4.077 0.789 -2.214", "Ir -1.357 -0.783 -4.437", "Ir -1.356 -3.925 -2.214", "Ir 0.000 -1.567 4.437", "Ir 1.357 -0.783 -4.437", "Ir 2.721 -3.136 2.214", "Ir 1.356 -3.925 -2.214"]}, "run_times": ["r²SCAN relaxation of the perfect crystal, in the DFT code (1 atoms): 14 s on 8 vCPUs (AMD EPYC).", "r²SCAN relaxation of a fault, with single points of it and of the perfect crystal, in the DFT code, in which at least one calculation stopped for want of memory (16 atoms): 831 s on 16 vCPUs (AMD EPYC).", "a search of a guest's sites and forms on the learned potential PET-MAD (192 atoms): 99 s on 16 vCPUs (Intel Xeon).", "r²SCAN runs of the wide cell without a guest, in the DFT code (192 atoms): 188 s on 16 vCPUs (Intel Xeon).", "r²SCAN runs of the wide cell without a guest, in the DFT code (192 atoms): 569 s on 32 vCPUs (AMD EPYC).", "r²SCAN relaxation and single point of a guest at one site, in the DFT code, 5 runs (192 atoms): 1,849 to 3,120 s each on 32 vCPUs (AMD EPYC, Intel Xeon).", "PBEsol search for the perfect crystal's volume, in the DFT code (1 atoms): 5 s on 8 vCPUs (AMD EPYC).", "PBEsol single points on r²SCAN's structures, in the DFT code, 3 runs (192 atoms): 976 to 1,230 s each on 16 vCPUs (AMD EPYC, Intel Xeon).", "RPBE search for the perfect crystal's volume, in the DFT code (1 atoms): 4 s on 8 vCPUs (AMD EPYC).", "RPBE single points on r²SCAN's structures, in the DFT code, 3 runs (192 atoms): 886 to 1,740 s each on 16 vCPUs (AMD EPYC)."]}